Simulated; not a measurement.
{"material": "amorphous Mg₀.₆Hf₀.₄O₁.₄ on monolayer WS₂", "family": "amorphous insulators on monolayer channels", "design": {"channel": "WS2", "host": "Mg", "guest": "Hf", "share": 0.4, "nitrogen": 0}, "what": "one cell of amorphous Mg₀.₆Hf₀.₄O₁.₄", "formula": "Hf19Mg28O66", "method": "Quenched from the melt with the learned potential PET-MAD, which also gave the vibrations, and relaxed with its cell in r²SCAN (our DFT code). The gap with vibrations is from one snapshot, so its difference from the gap at rest is noisy. A gap is at Γ. It passes over one filled level for every 20 anions, and up to as many empty ones that are spread over fewer than ten atoms. The optical permittivity is from r²SCAN in VASP.", "check_against_measurements": {"summary": "This method failed its check, against 20 barriers for holes by photoemission on MoS₂ and WS₂ of one or more layers. A change of insulator was 1.31 eV off (root mean square), where 0.5 was allowed and predicting no change gives 1.28. The values were 1.0 eV off, and the worst, one each of TiO₂ and ZnO, 2.5 eV. Three changes of channel on silica were 0.95 eV off, against 0.57. Six conduction edges by internal photoemission were from 0.4 eV too low to 1.4 eV too high. These figures are from before hydrogen was tethered to the anions in the melt. The channel's gap, which the barrier for electrons subtracts, is unchecked, as are the density, the permittivity and the bonds.", "properties": {}}, "caveats": ["By our own rule, a cell is partly crystallised if its cations' strongest Bragg peak is over half a perfect crystal's. Glassy ones have 0.15 to 0.4 of it, and some lie between.", "The hybrid's gaps of these glasses can miss those of real films by about 2 eV either way. Silica's is 9.9 eV against a measured 8.9 (Afanas'ev and Stesmans, 2000)."], "quench_ps": 13.8, "partly_crystallised": false, "density_g_cm3": 6.107, "optical_permittivity_zz": 3.437, "gap_ev": {"r2scan": 4.086, "hse06": 5.091, "dielectric_dependent_pbe0": 6.21, "dielectric_dependent_pbe0_with_vibrations": 6.016}, "cations": {"Hf": {"anions_around": 6.158, "median_bond_angstrom": 2.117}, "Mg": {"anions_around": 4.75, "median_bond_angstrom": 2.033}}, "largest_force_left_ev_angstrom": 0.033, "structure_from_learned_potential": {"lattice_angstrom": [[11.175, 0.0, 0.0], [0.0, 11.175, 0.0], [0.0, 0.0, 11.175]], "sites_fractional": [["O", 0.6791, 0.0219, 0.2688], ["O", 0.8241, 0.1598, 0.9523], ["O", 0.2349, 0.2482, 0.9441], ["Hf", 0.5349, 0.1961, 0.6819], ["O", 0.6139, 0.3051, 0.1892], ["Mg", 0.2942, 0.937, 0.2726], ["Mg", 0.7663, 0.7937, 0.8469], ["O", 0.2207, 0.3905, 0.7478], ["Mg", 0.7423, 0.3787, 0.274], ["Mg", 0.3411, 0.9805, 0.6587], ["Mg", 0.6055, 0.9944, 0.9262], ["O", 0.3633, 0.2636, 0.1233], ["O", 0.0238, 0.4624, 0.6372], ["O", 0.8596, 0.3542, 0.4386], ["O", 0.3557, 0.6094, 0.7365], ["Mg", 0.103, 0.0675, 0.4437], ["Hf", 0.1653, 0.4263, 0.9166], ["Mg", 0.8381, 0.5586, 0.0521], ["O", 0.2408, 0.9421, 0.8129], ["Mg", 0.6577, 0.4462, 0.8548], ["O", 0.6372, 0.4641, 0.3952], ["Hf", 0.0612, 0.278, 0.6792], ["Hf", 0.0869, 0.8072, 0.4944], ["Hf", 0.1813, 0.57, 0.66], ["O", 0.5186, 0.3337, 0.8111], ["O", 0.4268, 0.1259, 0.342], ["O", 0.0847, 0.1092, 0.7544], ["O", 0.0055, 0.3328, 0.8521], ["Hf", 0.0625, 0.93, 0.7391], ["O", 0.7002, 0.953, 0.5155], ["O", 0.862, 0.2442, 0.1957], ["O", 0.053, 0.8767, 0.9288], ["Hf", 0.7318, 0.8591, 0.1691], ["O", 0.8221, 0.7112, 0.1453], ["O", 0.3906, 0.1312, 0.7742], ["O", 0.8214, 0.6, 0.4946], ["Mg", 0.026, 0.6951, 0.9486], ["O", 0.7758, 0.4585, 0.7273], ["Hf", 0.2026, 0.1831, 0.1184], ["O", 0.1019, 0.718, 0.1078], ["O", 0.8655, 0.6549, 0.893], ["Hf", 0.5588, 0.0081, 0.4097], ["O", 0.94, 0.1251, 0.3987], ["O", 0.3651, 0.384, 0.3406], ["O", 0.2282, 0.5322, 0.2172], ["Mg", 0.2998, 0.7734, 0.7835], ["Mg", 0.8153, 0.1219, 0.7759], ["Hf", 0.7911, 0.7931, 0.5086], ["Hf", 0.7333, 0.4429, 0.5587], ["O", 0.436, 0.8292, 0.6752], ["O", 0.9013, 0.211, 0.6558], ["O", 0.7547, 0.9193, 0.997], ["Mg", 0.2246, 0.8974, 0.9885], ["O", 0.1675, 0.9616, 0.5738], ["Hf", 0.3153, 0.2422, 0.4295], ["Mg", 0.4235, 0.2365, 0.9376], ["O", 0.9342, 0.7706, 0.3769], ["O", 0.4186, 0.6233, 0.3959], ["Mg", 0.9779, 0.5143, 0.4757], ["Mg", 0.3925, 0.4287, 0.7094], ["O", 0.5879, 0.8315, 0.8508], ["O", 0.1648, 0.2206, 0.5356], ["Mg", 0.6859, 0.2441, 0.0445], ["O", 0.1475, 0.7579, 0.6795], ["Mg", 0.5017, 0.1786, 0.1833], ["Hf", 0.0005, 0.285, 0.3177], ["O", 0.4853, 0.0502, 0.5723], ["O", 0.4612, 0.6042, 0.1407], ["O", 0.7735, 0.3954, 0.9901], ["O", 0.6705, 0.2646, 0.5715], ["O", 0.0769, 0.3221, 0.1495], ["Mg", 0.8136, 0.6374, 0.3079], ["O", 0.1701, 0.1785, 0.3096], ["Hf", 0.4733, 0.4727, 0.4624], ["O", 0.8758, 0.4938, 0.2291], ["Mg", 0.597, 0.9241, 0.6745], ["O", 0.0396, 0.1315, 0.0304], ["O", 0.2995, 0.4863, 0.5483], ["Mg", 0.3842, 0.4348, 0.163], ["O", 0.3256, 0.7798, 0.2137], ["O", 0.3011, 0.4936, 0.0016], ["O", 0.4479, 0.8863, 0.3662], ["Mg", 0.2343, 0.5304, 0.3877], ["Mg", 0.8203, 0.1927, 0.5116], ["O", 0.4288, 0.2997, 0.5614], ["O", 0.1332, 0.9073, 0.347], ["Hf", 0.9227, 0.9995, 0.9861], ["O", 0.0826, 0.4309, 0.3672], ["Mg", 0.8421, 0.0828, 0.2607], ["O", 0.6809, 0.763, 0.3422], ["O", 0.0073, 0.4865, 0.018], ["O", 0.5672, 0.8194, 0.1232], ["O", 0.1221, 0.6325, 0.4856], ["O", 0.9442, 0.8572, 0.5943], ["Mg", 0.9278, 0.5111, 0.7961], ["Hf", 0.4899, 0.7301, 0.2719], ["Mg", 0.233, 0.1174, 0.8346], ["Hf", 0.5332, 0.6783, 0.7228], ["O", 0.9079, 0.9511, 0.1674], ["Hf", 0.936, 0.2997, 0.0206], ["O", 0.3325, 0.7607, 0.9575], ["O", 0.5492, 0.1341, 0.014], ["Mg", 0.0182, 0.8239, 0.2267], ["O", 0.5598, 0.52, 0.619], ["O", 0.2549, 0.0129, 0.1152], ["O", 0.1089, 0.5825, 0.8339], ["Mg", 0.5128, 0.7195, 0.9873], ["Hf", 0.275, 0.6547, 0.0983], ["O", 0.8871, 0.9611, 0.8041], ["O", 0.6466, 0.0744, 0.7631], ["Mg", 0.057, 0.503, 0.1907], ["O", 0.5768, 0.5988, 0.8745], ["O", 0.6938, 0.7572, 0.6583]]}, "structure_after_r2scan": {"lattice_angstrom": [[10.968, 0.136, 0.107], [0.136, 11.191, -0.133], [0.107, -0.133, 11.365]], "sites_fractional": [["O", 0.6716, 0.0228, 0.2628], ["O", 0.8219, 0.1633, 0.9505], ["O", 0.2332, 0.2499, 0.95], ["Hf", 0.5293, 0.1946, 0.6799], ["O", 0.594, 0.3229, 0.1719], ["Mg", 0.2914, 0.9343, 0.2639], ["Mg", 0.7711, 0.7971, 0.8426], ["O", 0.2255, 0.3883, 0.7506], ["Mg", 0.7303, 0.3802, 0.2625], ["Mg", 0.3352, 0.9784, 0.6618], ["Mg", 0.6172, 0.0036, 0.917], ["O", 0.3648, 0.2518, 0.1269], ["O", 0.0236, 0.459, 0.6439], ["O", 0.8648, 0.351, 0.4457], ["O", 0.3538, 0.6055, 0.7304], ["Mg", 0.1076, 0.0641, 0.4427], ["Hf", 0.1685, 0.4283, 0.919], ["Mg", 0.84, 0.5619, 0.053], ["O", 0.238, 0.9364, 0.8165], ["Mg", 0.6558, 0.4501, 0.8525], ["O", 0.6327, 0.4516, 0.3953], ["Hf", 0.0677, 0.2747, 0.6847], ["Hf", 0.0885, 0.8045, 0.4924], ["Hf", 0.1777, 0.5695, 0.6626], ["O", 0.5185, 0.3338, 0.8106], ["O", 0.4361, 0.143, 0.3492], ["O", 0.0865, 0.1088, 0.7576], ["O", 0.0072, 0.3364, 0.8577], ["Hf", 0.0594, 0.9286, 0.7373], ["O", 0.6991, 0.9509, 0.5104], ["O", 0.8496, 0.2428, 0.1988], ["O", 0.0433, 0.8772, 0.9179], ["Hf", 0.7418, 0.8547, 0.169], ["O", 0.8588, 0.7165, 0.1512], ["O", 0.3872, 0.1303, 0.7799], ["O", 0.8192, 0.596, 0.4896], ["Mg", 0.0251, 0.6985, 0.9516], ["O", 0.772, 0.462, 0.7224], ["Hf", 0.2029, 0.1812, 0.1214], ["O", 0.1247, 0.7546, 0.0836], ["O", 0.8623, 0.6541, 0.8968], ["Hf", 0.5541, 0.0125, 0.4113], ["O", 0.9389, 0.12, 0.3964], ["O", 0.3583, 0.3993, 0.3342], ["O", 0.1761, 0.5989, 0.2392], ["Mg", 0.2968, 0.7691, 0.7864], ["Mg", 0.8174, 0.127, 0.7753], ["Hf", 0.7928, 0.792, 0.5068], ["Hf", 0.7296, 0.4393, 0.5561], ["O", 0.4345, 0.8257, 0.6768], ["O", 0.9049, 0.2132, 0.6577], ["O", 0.755, 0.9185, 0.0011], ["Mg", 0.2154, 0.8814, 0.9955], ["O", 0.1655, 0.9579, 0.5741], ["Hf", 0.3099, 0.2587, 0.4287], ["Mg", 0.4221, 0.2325, 0.9351], ["O", 0.9383, 0.7708, 0.3791], ["O", 0.4213, 0.6427, 0.4109], ["Mg", 0.9789, 0.5047, 0.4846], ["Mg", 0.3956, 0.4273, 0.7038], ["O", 0.5919, 0.8433, 0.846], ["O", 0.1632, 0.2179, 0.5352], ["Mg", 0.681, 0.2529, 0.0348], ["O", 0.1455, 0.7567, 0.6812], ["Mg", 0.5096, 0.1686, 0.1828], ["Hf", 0.9947, 0.2797, 0.3201], ["O", 0.4811, 0.0457, 0.5761], ["O", 0.4566, 0.5847, 0.1705], ["O", 0.7725, 0.4002, 0.9876], ["O", 0.6704, 0.2619, 0.5734], ["O", 0.069, 0.3177, 0.1546], ["Mg", 0.8257, 0.6378, 0.3093], ["O", 0.1714, 0.1757, 0.3096], ["Hf", 0.4661, 0.485, 0.4588], ["O", 0.8653, 0.4893, 0.2256], ["Mg", 0.5959, 0.9241, 0.6735], ["O", 0.04, 0.1321, 0.026], ["O", 0.2912, 0.4788, 0.5416], ["Mg", 0.4294, 0.412, 0.1643], ["O", 0.3484, 0.7881, 0.1964], ["O", 0.2957, 0.4815, 0.0271], ["O", 0.4472, 0.8929, 0.3606], ["Mg", 0.2238, 0.5345, 0.3849], ["Mg", 0.8243, 0.1893, 0.5165], ["O", 0.427, 0.2982, 0.5598], ["O", 0.137, 0.902, 0.3474], ["Hf", 0.9214, 0.0007, 0.9857], ["O", 0.0853, 0.4215, 0.3676], ["Mg", 0.8385, 0.0815, 0.2606], ["O", 0.6871, 0.7618, 0.3368], ["O", 0.0126, 0.4893, 0.0256], ["O", 0.5888, 0.7859, 0.1195], ["O", 0.1126, 0.6276, 0.4961], ["O", 0.9421, 0.8555, 0.5941], ["Mg", 0.924, 0.51, 0.7964], ["Hf", 0.4975, 0.7277, 0.2734], ["Mg", 0.228, 0.1083, 0.8509], ["Hf", 0.5342, 0.6769, 0.7167], ["O", 0.9129, 0.9536, 0.1644], ["Hf", 0.9366, 0.2991, 0.0208], ["O", 0.3381, 0.7491, 0.9553], ["O", 0.5537, 0.1353, 0.0116], ["Mg", 0.0244, 0.814, 0.2223], ["O", 0.5548, 0.5178, 0.6147], ["O", 0.2544, 0.0108, 0.1094], ["O", 0.1096, 0.5827, 0.8374], ["Mg", 0.5174, 0.741, 0.9711], ["Hf", 0.2822, 0.6502, 0.1061], ["O", 0.8795, 0.9632, 0.8021], ["O", 0.6484, 0.0784, 0.7575], ["Mg", 0.0493, 0.494, 0.1965], ["O", 0.575, 0.6061, 0.8679], ["O", 0.6937, 0.7555, 0.6534]]}, "run_times": ["r²SCAN and HSE06 on the channel in our DFT code, 2 runs (3 to 12 atoms): 22 to 28 s each on 16 vCPUs (AMD EPYC, Intel Xeon).", "melt, quench and vibrations of the glass with PET-MAD, 6 runs (113 atoms): 3,678 to 3,972 s each on 4 vCPUs (AMD EPYC).", "r²SCAN relaxation of the glass in our DFT code, 6 runs (113 atoms): 161 to 482 s each on 16 vCPUs (AMD EPYC, Intel Xeon).", "levels of the glass in our DFT code, once with HSE06 and twice with dielectric-dependent PBE0, 6 runs (113 atoms): 420 to 601 s each on 16 vCPUs (AMD EPYC).", "melt and quench of the film with PET-MAD, 16 runs (137 atoms): 1,039 to 3,076 s each on 4 vCPUs (AMD EPYC, Intel Xeon).", "relaxation of the sheet on the film with PET-MAD and D3, 16 runs (173 atoms): 368 to 714 s each on 4 vCPUs (AMD EPYC).", "r²SCAN+rVV10 relaxation of the stack in our DFT code, 16 runs (173 atoms): 63 to 278 s each on 16 vCPUs (AMD EPYC, Intel Xeon)."]}